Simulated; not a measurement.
{"formula": "Ti3Ni4", "space_group": "R-3", "property": "orbital make-up of the electronic states", "method": {"name": "r²SCAN, with Löwdin's projections of the states", "program": "our DFT code", "known_error": "In our tests on 61 crystals, our DFT code and VASP agreed within 0.05 eV on a centre and 1 point on a share nine times in ten, but another choice of orbitals often changes a share by 10 to 60% of itself, and typically moves a centre by 0.1 eV, or by 0.3 for an early metal's d and 0.7 for a metal's p."}, "notes": ["Our DFT code projects the states on free atoms' orbitals, made orthogonal by Löwdin's method, and our own script averages over energy, so counts and shares are approximate.", "A shell's centre is the mean energy of the middle 80% of its filled states, over all its element's atoms, and its marks are the means around their 10% and 90% points. Its count includes its share of the bonds, so a formally empty shell has one too.", "Energies are from the Fermi level, and states are counted down to −12 eV, or −17 for Ti 3d. A shell may have gaps between its marks, so its centre is a mean and needn't be a level. Weight in a distant band can pull a mark far out, and the centre too.", "Densities of states are of both spins, and are converged to about 5%, except beside narrow peaks and in dips. Those at the Fermi level are averaged over about 0.1 eV, so beside a steep edge they take in its tail.", "The rest of the states lies in shells that aren't named, such as most elements' outer s, or in no orbital, as between the atoms. Most metals' empty p shells aren't projected on, so their neighbours' counts and shares take in part of that weight."], "structure": {"cell": {"a": 11.158, "c": 5.006}, "sites": [["Ti", "18f", 0.0427, 0.2194, 0.2179], ["Ni", "3a", 0, 0, 0], ["Ni", "3b", 0, 0, 0.5], ["Ni", "18f", 0.0525, 0.2649, 0.7071]], "relaxed_in": "r²SCAN", "starting_structure": "a calculated one from the Materials Project"}, "values": {"filled_shells": {"Ti 3d": {"electrons_per_atom": 2.9, "centre_eV": -2.38, "lower_mark_eV": -4.3, "upper_mark_eV": -0.4}, "Ni 3d": {"electrons_per_atom": 8.8, "centre_eV": -2.46, "lower_mark_eV": -3.7, "upper_mark_eV": -1.2}}, "states_at_the_fermi_level_per_eV_per_atom": 0.67, "mean_states_per_eV_per_atom_in_ranges_from_the_fermi_level": {"−1.5 to 0 eV": 0.9, "−0.3 to 0 eV": 0.74, "0 to 0.3 eV": 0.65, "0 to 1.5 eV": 1.1}, "shares_at_the_fermi_level_percent": {"Ti 3d": 49, "Ni 3d": 30, "the rest": 21}, "states_at_the_fermi_level_per_eV_per_atom_of_its_element": {"Ti 3d": 0.76, "Ni 3d": 0.36}}, "ground_state": {"method": "r²SCAN", "program": "our DFT code", "energy_above_hull_meV_per_atom": 16, "magnetic_order": "none"}, "notes_on_the_results": {"notes": ["Within 1.5 eV of the Fermi level the density of states, per eV and atom and averaged over about 0.1 eV, is highest (1.55) at −1.35 eV. Within 1.5 eV of the Fermi level it is lowest (0.57) at +0.10 eV."]}, "run_times": {"this_property": ["Our DFT code, r²SCAN single point with density of states (14 atoms, 8×8×8 k-mesh, 15×15×15 k-mesh for the density of states): 90 s on 16 vCPUs (AMD EPYC)."]}}